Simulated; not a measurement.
{"formula": "Zn2MoO4(SeO3)", "space_group": "P2_1", "property": "an insulator's gap by GW with its levels iterated, and r²SCAN's screening held", "method": {"name": "evGW₀, starting from the crystal as relaxed in r²SCAN", "program": "VASP 6.6.1; our DFT code", "as_run": ["evGW₀, by VASP on top of our DFT code's G₀W₀, on the structure that r²SCAN relaxed in our DFT code, without spin–orbit coupling or phonons. The levels in G are iterated, while the orbitals and the screening stay r²SCAN's."], "by_quantity": ["band gap, least direct gap: evGW₀"], "in_general": "The quasiparticle levels are put back into the Green's function until they reproduce themselves, while the orbitals and the screening stay r²SCAN's. That suits s and p semiconductors, and fails where r²SCAN's bands are poor. Spin–orbit coupling and phonons are left out. On nine simple solids it missed measured gaps, with phonons' effect removed, by 0.1 eV on average and 0.4 at worst. Our DFT code calculates the first step and VASP the further cycles. Our own scripts extrapolate the first step in plane waves and k-points, add the cycles' change, and interpolate onto denser bands."}, "notes": ["evGW₀, by VASP on top of our DFT code's G₀W₀, on the structure that r²SCAN relaxed in our DFT code, without spin–orbit coupling or phonons. The levels in G are iterated, while the orbitals and the screening stay r²SCAN's."], "structure": {"cell": {"a": 5.146, "b": 8.321, "c": 7.228, "beta": 98.66}, "sites": [["Zn", "2a", 0.0345, 0, 0.2726], ["Zn", "2a", 0.4394, 0.1767, 0.9853], ["Mo", "2a", 0.4272, 0.665, 0.4836], ["Se", "2a", 0.0391, 0.8783, 0.8854], ["O", "2a", 0.1664, 0.3426, 0.9512], ["O", "2a", 0.2043, 0.6993, 0.8799], ["O", "2a", 0.2206, 0.514, 0.5517], ["O", "2a", 0.2522, 0.846, 0.4498], ["O", "2a", 0.2594, 0.9773, 0.0489], ["O", "2a", 0.2946, 0.1869, 0.338], ["O", "2a", 0.478, 0.109, 0.7327]], "relaxed_in": "r²SCAN", "starting_structure": "a measured one from the Crystallography Open Database"}, "values": {"band_gap_by_evGW₀_in_eV": 6.68, "least_direct_gap_by_evGW₀_in_eV": 6.68}, "notes_on_the_results": {"notes": ["Band gap by evGW₀: 6.68 eV, direct, at Γ. Other k-points, in another valley or along a flat band, lie so near an edge in energy that whether the gap is direct is too close to tell. Taken at face value, the valence band is 0.02 eV lower at the zone-boundary point k = (0, 0, 0.5) than at Γ. Here k is in the reciprocal axes of the conventional cell.", "Between the two edge states r²SCAN gives a gap of 4.16 eV, one step of GW from it gives 6.25 and evGW₀ gives 6.68.", "One step keeps only the share Z of the correction, 0.76 at the top and 0.79 at the bottom, and iterating the levels restores part of the rest.", "Convergence: the first step is our DFT code's, extrapolated in its k-mesh and basis, with a remainder that is fitted to higher cutoffs in small cells. What the cycles add to it is VASP's, on 6 k-points with the screening cut off at 100 eV. The numerical error is about ±0.09 eV, its largest part from the first step's extrapolations."], "on_the_method": {"caveats": ["The numerical error is about ±0.09 eV, its largest part from the first step's extrapolations."], "uncertainty_of_the_calculation": {"band gap": "0.09 eV"}}}, "run_times": {"this_calculation": ["Our DFT code, G₀W₀@r²SCAN quasiparticle energies with their ground state, 3 runs (22 atoms): from 35 s (12 k-points, 791 bands, 100 eV screening cutoff) to 1.9 min (20 k-points, 791 bands, 100 eV screening cutoff) on 16 vCPUs, summing to 3.2 min.", "Our DFT code, G₀W₀@r²SCAN quasiparticle energies with their ground state, 3 runs (22 atoms, 2 k-points): from 15 s (791 bands, 100 eV screening cutoff) to 62 s (1,585 bands, 165 eV screening cutoff) on 4 vCPUs (AMD EPYC), summing to 1.8 min.", "Our DFT code, r²SCAN single point with band energies, 2 runs (22 atoms, 36 k-points): 14 s (bands at 2 k-points) and 24 s (bands at 11 k-points) on 4 vCPUs (AMD EPYC)."]}}